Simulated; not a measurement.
{"formula": "Sr7Ru4O19", "space_group": "C2/m", "property": "surface energy and work function", "of": {"face": "(0 1 0)", "termination": "half a plane of O, with Sr7Ru4O7 at 1.35 Å, 12 O at 2.73 Å and Sr7Ru4O7 at 4.12 Å beneath it as cut"}, "method": {"name": "r²SCAN on a slab", "program": "dft", "known_error": "In our r²SCAN tests on four faces of Fe and Ni, work functions were 0.25 to 1.0 eV too low, and Fe's mean surface energy matched measurement; other magnets' are untested."}, "notes": ["The slab was started in the crystal's magnetic order, and no other was tried at the face.", "The surface stress is rough: in our test on one face of a metal, it went from 0.8 to 1.9 N/m with the mesh and the thickness.", "The moments are sizes, for each element's outermost atoms, however deep those lie. Each is within a sphere whose radius is about 0.4 of its atom's shortest bond, so a change in that bond at the face changes the value by that alone.", "The cut leaves half of one plane on each side, and a face that ends in a whole plane can have very different values.", "The cut breaks 33.1 Sr–O (2.54 to 3.02 Å) and 2.9 Ru–O (2.04 Å) bonds per nm², for the two new faces together.", "The slab is bare and stoichiometric. A learned potential (PET-OMat) chose its cut and starting positions, from which r²SCAN relaxed it, with its middle held. A reconstruction may have been missed, and no other thickness was tried.", "The remaining notes are on the crystal's structure and ground state.", "Without a U, r²SCAN can turn an insulating oxide or halide with moments into a metal.", "r²SCAN can give a metal moments that are too large, or that the real one lacks, and can choose the wrong order."], "caution": "Some of these results are doubtful; see the notes after them.", "structure": {"cell": {"a": 13.576, "b": 5.548, "c": 10.345, "beta": 98.58}, "sites": [["Sr", "2a", 0, 0, 0], ["Sr", "4i", 0.0793, 0, 0.6687], ["Sr", "4i", 0.2988, 0, 0.9086], ["Sr", "4i", 0.3616, 0, 0.5495], ["Ru", "4i", 0.1729, 0, 0.2847], ["Ru", "4i", 0.4634, 0, 0.1783], ["O", "2b", 0, 0.5, 0], ["O", "4i", 0.1042, 0, 0.433], ["O", "4i", 0.1989, 0, 0.119], ["O", "4i", 0.4513, 0, 0.355], ["O", "8j", 0.0704, 0.2551, 0.216], ["O", "8j", 0.1276, 0.2558, 0.8748], ["O", "8j", 0.2405, 0.2605, 0.6518]], "relaxed_in": "r²SCAN", "starting_structure": "a guess, made by putting other elements into another crystal's structure, and relaxing or resizing it with learned potentials", "slab": {"atoms": 120, "thickness_A": 11.1, "surface_cell": {"a": 10.35, "b": 13.58, "gamma": 81.4}}}, "values": {"surface_energy_J_per_m2": 0.8, "work_function_eV": 5.27, "tensile_surface_stress_averaged_over_directions_N_per_m": -0.7, "outer_atoms_move_out_from_slab_middle_A": {"O": {"least": -0.32, "greatest": 0.09}}, "moment_within_spheres_of_topmost_atoms_μB": {"Ru": {"least": 0.39, "greatest": 0.71}}, "their_moment_within_spheres_in_the_crystal_μB": {"Ru": {"least": 0.77, "greatest": 1.12}}}, "ground_state": {"method": "r²SCAN", "program": "dft", "energy_above_hull_meV_per_atom": 0, "magnetic_order": "antiferromagnetic"}, "notes_on_the_results": {"notes": ["Relaxing moves O atoms by up to 1.5 Å, so the values are of a face that has rearranged, and may no longer end as it was cut.", "The remaining notes are on the crystal's structure and ground state.", "The ground state leaves out spin–orbit coupling, which is strong on Ru, and can change or remove the moments, and with them the order and any gap."]}, "run_times": {"this_property": ["The learned potential PET-OMat, first guess at the structure, which DFT may not use (60 atoms): 17 s on 4 vCPUs (AMD EPYC).", "The learned potential PET-OMat, screening and relaxations of candidate slabs, 5 runs: from 10 s (at most 96 atoms) to 16 min (at most 169 atoms, 6 faces) on 16 vCPUs (AMD EPYC), summing to 29 min.", "r²SCAN relaxation in a fixed cell, 3 runs (spin-polarised, cell with vacuum): from 1.9 min (60 atoms, 21 k-points, 8 steps) to 7.7 min (120 atoms, 12 k-points, 9 steps) on 16 vCPUs (AMD EPYC), summing to 13 min.", "r²SCAN single point, 6 runs (spin-polarised): from 2.3 min (60 atoms, 40 k-points, cell with vacuum) to 7.9 min (120 atoms, 24 k-points, cell with vacuum) on 16 vCPUs (AMD EPYC), summing to 21 min.", "Together these used 17 vCPU-hours.", "These runs were for 3 cuts of its faces together."]}}